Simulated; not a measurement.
{"formula": "TaIrGe", "space_group": "F-43m", "property": "relaxed structure and formation energy", "method": {"name": "r²SCAN", "program": "dft", "known_error": "On alloys and other crystals with few anions or none in our tests, it missed measured formation enthalpies by 0.05 eV per atom and volumes by 1.5% on average. Its competing phases and elements may have used any of our builds. Put on one zero, their energies agreed within 0.13 meV per atom in nine of ten, but about one magnetic run in fifty ended in another state."}, "notes": ["A learned potential took the relaxation's first steps, and DFT finished it. No distortion of lower symmetry was looked for, except any that an order of spins or orbitals brings, so the crystal may be unstable against one.", "The values with spin–orbit coupling rest on a further run, with no atom moved. All the others leave it out.", "The hull is built from a list of measured and predicted phases of these elements, in the same method. Most of those were relaxed by a learned potential and then loosely by DFT, which in a few left the potential's cell as it was.", "In our tests the cohesive energies of 22 transition metals missed by 0.4 eV per atom on average, and a compound carries its elements' errors in proportion.", "The formation energy is relative to bcc Ta, fcc Ir and diamond Ge.", "In an intermetallic compound, boride, carbide or silicide of a transition metal, the gap in r²SCAN can be too wide as well as too narrow."], "structure": {"cell": {"a": 5.984}, "sites": [["Ta", "4a", 0, 0, 0], ["Ir", "4c", 0.25, 0.25, 0.25], ["Ge", "4b", 0.5, 0.5, 0.5]], "relaxed_in": "r²SCAN", "before_relaxation": {"source": "a calculated one from the Alexandria database", "space_group": "F-43m", "cell": {"a": 6.025}, "sites": [["Ta", "4a", 0, 0, 0], ["Ir", "4c", 0.25, 0.25, 0.25], ["Ge", "4b", 0.5, 0.5, 0.5]]}}, "values": {"formation_energy_eV_per_atom": -0.703, "energy_above_hull_meV_per_atom": 0, "cohesive_energy_eV_per_atom": 7.02, "band_gap_eV": 1.17, "gap_is_direct": false, "least_direct_gap_eV": 1.99, "density_g_per_cm3": 13.82, "volume_Å3_per_atom": 17.85, "magnetic_order": "none", "formation_energy_with_spin_orbit_eV_per_atom": -0.707, "band_gap_with_spin_orbit_eV": 1.13, "least_direct_gap_with_spin_orbit_eV": 2.04, "dimensions_of_bonding": 3, "is_polar": false, "nearest_neighbours_Å": {"Ir–Ge": 2.59, "Ta–Ir": 2.59}, "neighbours": {"Ta": "4 Ir at 2.59 Å and 6 Ge at 2.99 Å", "Ir": "4 Ge at 2.59 Å and 4 Ta at 2.59 Å", "Ge": "4 Ir at 2.59 Å and 6 Ta at 2.99 Å"}, "lowest_mixture_of_other_formulas": [{"formula": "TaIr2Ge2", "space_group": "Pnnm", "share_of_atoms": 0.556, "formation_energy_eV_per_atom": -0.499, "structure_is_from": "OQMD"}, {"formula": "Ta5Ge3", "space_group": "I4/mcm", "share_of_atoms": 0.296, "formation_energy_eV_per_atom": -0.418, "structure_is_from": "our own calculations"}, {"formula": "TaIr3", "space_group": "Pm-3m", "share_of_atoms": 0.148, "formation_energy_eV_per_atom": -0.751, "structure_is_from": "the Materials Project"}], "energy_above_that_mixture_meV_per_atom": -190}, "measured": ["Measured: band gap 1.64 eV (cubic half-Heusler (LiAlSi-type), ceramic, 300 K, UV-vis diffuse reflectance)."], "notes_on_the_results": {"notes": ["Another structure of this formula, one built by analogy with a form of TaRhGe, in space group Pnma, lies 205 meV per atom above the crystal.", "The relaxed crystal is itself among the listed phases, one from Alexandria.", "No moments survive from a start with parallel spins.", "The band gap is indirect, from L to X. The least direct gap lies at X."]}, "run_times": {"relaxation_and_ground_state": ["The learned potential PET-MAD, first guess at the structure, which DFT may not use (3 atoms): 15 s on 4 vCPUs (AMD EPYC).", "r²SCAN single point, 3 runs (3 atoms): from 4 s (5×5×5 k-mesh) to 5 s (9×9×9 k-mesh) on 4 vCPUs (AMD EPYC), summing to 14 s.", "r²SCAN relaxation (3 atoms, 6×6×6 k-mesh, 4 steps): 6 s on 4 vCPUs (AMD EPYC).", "r²SCAN single point with band energies, 2 runs (3 atoms, 6×6×6 k-mesh): 5 s (bands at 7 k-points) and 6 s (bands at 47 k-points) on 4 vCPUs (AMD EPYC).", "r²SCAN+SOC single point with band energies (3 atoms, 5×5×5 k-mesh, bands at 8 k-points): 5 s on 4 vCPUs (AMD EPYC).", "Together these used 3.4 vCPU-minutes."]}}